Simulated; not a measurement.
{"formula": "TiSn9O20", "space_group": "C2/m", "property": "point defect", "of": {"defect": "N on O's site", "site": ["O", "4i", 0.0565, 0, 0.2469]}, "method": {"name": "r²SCAN supercell at one k-point, searched from several starting structures in PBEsol, corrected for its size, and set against HSE06's band edges", "program": "VASP 6.6.1, with our DFT code for the band edges and the permittivity, and pydefect 0.10.1 for the correction", "known_error": "Twenty-four acceptors' levels were 0.26 eV from measured ones on average, and mostly too deep; formation energies were 0.5 eV off for Schottky and Frenkel pairs, nearly all in halides, and a like calculation of neutral oxygen vacancies was 0.8 eV off."}, "notes": ["But for a few atoms, the crystal's cell is nearly 5 copies of a smaller one. The smaller cell's bands and phonon branches are folded into this one's zone, so a gap may be direct, or a state or mode lie at Γ, only by that folding.", "N₂ and O₂ are taken as no richer than at 1000 K and 1 bar, and all else is at 0 K.", "Only the nearest neighbours are listed, so longer bonds may be left out. In such a compound of Ti, HSE06's gap may be too wide as well as too narrow, and the levels' depths err with it. The edges' error also passes into the formation energies of charged states, and of those with a shallow or localised carrier.", "The remaining notes are on the crystal's structure and ground state.", "The gap in r²SCAN is typically 20 to 30% too narrow, by our tests."], "caution": "Some of these results are doubtful; see the notes after them.", "values": {"host_band_gap_eV": 3.27, "stable_charges": [0, -1], "further_charges_may_be_stable": true, "transition_levels": [{"charges": "0/-1", "above_valence_band_eV": 2.16, "below_conduction_band_eV": 1.11}], "formation_energy_with_fermi_level_at_valence_band_top_eV": {"0": 2.83, "-1": 4.99}, "formation_energy_with_fermi_level_in_mid_gap_eV": 2.83, "growth_for_these_energies": {"favours_the_defect": "most", "chemical_potentials_from_elements_at_0_K_eV": {"N": -1.03, "O": -2.8}, "in_equilibrium_with": ["the phases into which the crystal would decompose, in its place", "N₂ gas at 1000 K and 1 bar", "elemental Sn", "solid SnO₂ from the Materials Project"]}, "unpaired_electrons": {"0": 1, "-1": 0}, "capture_of_a_carrier": {"charge_before": -1, "captures": "hole", "zero_phonon_line_eV": 2.16, "relaxation_energy_eV": 1.08, "mean_phonon_energy_meV": 59, "huang_rhys_factor": 18.4, "classical_barrier_to_nonradiative_capture_eV": 0.27, "emission_peak_if_radiative_eV": 1.08, "emission_width_at_300_K_eV": 0.66}}, "structure": {"cell": {"a": 14.379, "b": 6.705, "c": 7.425, "beta": 92.48}, "sites": [["Ti", "2a", 0, 0, 0], ["Sn", "2c", 0, 0, 0.5], ["Sn", "4i", 0.1976, 0, 0.1988], ["Sn", "4i", 0.1994, 0, 0.7015], ["Sn", "4i", 0.3992, 0, 0.4013], ["Sn", "4i", 0.4012, 0, 0.9022], ["O", "4g", 0, 0.2987, 0], ["O", "4i", 0.0565, 0, 0.2469], ["O", "4i", 0.1329, 0, 0.9428], ["O", "4i", 0.2599, 0, 0.4554], ["O", "4i", 0.338, 0, 0.1451], ["O", "4i", 0.4618, 0, 0.6567], ["O", "8j", 0.1009, 0.1946, 0.5952], ["O", "8j", 0.1999, 0.3056, 0.1976]], "relaxed_in": "r²SCAN", "starting_structure": "a calculated one from the Materials Project"}, "ground_state": {"method": "r²SCAN", "program": "our DFT code", "energy_above_hull_meV_per_atom": 11, "magnetic_order": "none"}, "notes_on_the_results": {"notes": ["Charges from +1 to −1 were calculated, in a supercell of 90 atoms whose images lie 10.0 Å apart. There, at one mean-value k-point, away from Γ, VASP relaxed eleven defect structures with PBEsol, and then, with r²SCAN, the best at each charge that the defect held. A relaxation stops, often at its first step in the second functional, once it is predicted to gain under 4 meV more in the first or 8 meV in the second, and that gain is counted. One that runs out of steps may have up to 50 meV left. The size correction (after Kumagai and Oba) uses a static permittivity of 12.7 to 17.0 by axis. Of three sites it is on the one that is lowest at a charge of −1, by 0.10 and 0.13 eV in PBEsol. Its other charges were started only there, and on another site its levels may differ. Of the eight sites that O has, only three were calculated.", "Aligned by the mean electrostatic potential, HSE06's valence-band top lies 0.87 eV below r²SCAN's, and its conduction-band bottom 0.17 eV above r²SCAN's, whose gap is 2.23 eV with the supercell's settings. These values leave out spin–orbit coupling, which hardly changes the ground state's gap. Unless it is said below, a deep level stays put while those edges move, so its depth changes by that edge's shift.", "At a charge of −1, it has 1 Ti at 1.85 Å and 2 Sn at 2.05 Å, where O had 1 Ti at 1.97 Å and 2 Sn at 2.08 Å. At a charge of 0, with one unpaired electron and 75% of the atoms' spin on one N, it has 1 Ti at 2.05 Å and 2 Sn at 2.10 Å, where O had 1 Ti at 1.97 Å and 2 Sn at 2.08 Å. At a charge of +1, it has 1 Ti at 2.06 Å and 2 Sn at 2.14 Å, where O had 1 Ti at 1.97 Å and 2 Sn at 2.08 Å.", "These energies put the crystal 11 meV per atom above its competing phases of other formulas, which is within the functional's error, so it is taken as level with them, which narrows the chemical potentials' range or fixes them.", "At a charge of −1 the defect can capture a hole from the valence-band top, which frees 2.16 eV. The atoms then move, by 2.1 amu^½ Å in mass-weighted distance, and give 1.08 eV to phonons, so the emission peaks at 1.08 eV. Of that relaxation, 0.30 eV is the correction for the cell's size, mostly for the ions' polarisation beyond it. The motion and its forces are only those within the cell. By the forces that set off that motion, the phonons' mean energy is 59 meV, and so the Huang–Rhys factor is 18. That makes the band 0.59 eV wide at half its height in the cold, and 0.66 eV at 300 K. The two states' parabolas cross 0.27 eV up, which is the classical barrier to capture without light. Any error in HSE06's gap passes into these energies. Stiff modes rule the phonons' mean energy, so the Huang–Rhys factor is a lower bound. The hole is taken from its band's edge, though by this method it first traps itself in this crystal, by 0.32 eV, which would lower the zero-phonon line by as much. In our tests in GaN, this method's emission peaks were 0.15 to 0.9 eV too low.", "At a charge of +1, but for the move of the valence-band top to HSE06's, holes are bound hardly more deeply than in the perfect crystal, if at all, and may lie on the host. So that charge isn't counted. Whether a charge more positive than 0 is stable isn't known, since that turns on an energy that this method can't give.", "These numbers aren't settled, and are only for information. With the Fermi level at the valence-band top, the formation energy came out at 2.63 eV at a charge of +1. Counted from the valence-band top, the runs put the level (+1/0) at 0.20 eV."]}, "run_times": {"this_property": ["Our DFT code, r²SCAN single point (30 atoms, 36 k-points): 18 s on 4 vCPUs (Intel Xeon).", "Our DFT code, HSE06 single point (30 atoms, 36 k-points): 89 s on 16 vCPUs (AMD EPYC).", "Our DFT code, r²SCAN single point with band energies (30 atoms, 50 k-points, bands at 4 k-points): 29 s on 4 vCPUs (Intel Xeon Platinum 8488C).", "Our DFT code, r²SCAN DFPT Γ-point phonons, permittivity and Born charges with their ground state (30 atoms, 48 k-points, further k-points of its own for the field's response): 3.4 min on 16 vCPUs (AMD EPYC).", "pydefect, finite-size charge corrections, 11 runs: 2 to 4 s each on 4 vCPUs, summing to 29 s.", "Its runs, timed or not, include those on the perfect crystal, and any on an element, but not those behind its hull of competing phases."]}}